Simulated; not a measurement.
{"formula": "ZrNi2Ga4", "space_group": "Pnma", "property": "relaxed structure and formation energy", "method": {"name": "r²SCAN", "program": "dft", "known_error": "On alloys and other crystals with few anions or none in our tests, it missed measured formation enthalpies by 0.05 eV per atom and volumes by 1.5% on average. Its competing phases and elements may have used any of our builds. Put on one zero, their energies agreed within 0.13 meV per atom in nine of ten, but about one magnetic run in fifty ended in another state."}, "notes": ["A learned potential took the relaxation's first steps, and DFT finished it. No distortion of lower symmetry was looked for, except any that an order of spins or orbitals brings, so the crystal may be unstable against one.", "The hull is built from a list of measured and predicted phases of these elements, in the same method. Most of those were relaxed by a learned potential and then loosely by DFT, which in a few left the potential's cell as it was.", "In our tests the cohesive energies of 22 transition metals missed by 0.4 eV per atom on average, and a compound carries its elements' errors in proportion.", "The states at the Fermi level are averaged over about 0.1 eV.", "A label such as Ni1 counts that element's sites, in the structure's order.", "The formation energy is relative to ω-Zr (lower in r²SCAN than its usual form), ferromagnetic fcc Ni and α-Ga.", "Our list of phases has no other structure of this formula, so none was compared."], "structure": {"cell": {"a": 16.291, "b": 4.022, "c": 6.263}, "sites": [["Zr", "4c", 0.1404, 0.25, 0.0058], ["Ni", "4c", 0.2155, 0.25, 0.5244], ["Ni", "4c", 0.4632, 0.25, 0.7442], ["Ga", "4c", 0.0695, 0.25, 0.4875], ["Ga", "4c", 0.3058, 0.25, 0.2245], ["Ga", "4c", 0.316, 0.25, 0.8127], ["Ga", "4c", 0.4667, 0.25, 0.353]], "relaxed_in": "r²SCAN", "before_relaxation": {"source": "a calculated one from the Alexandria database", "space_group": "Pnma", "cell": {"a": 16.538, "b": 4.077, "c": 6.288}, "sites": [["Zr", "4c", 0.1405, 0.25, 0.0015], ["Ni", "4c", 0.216, 0.25, 0.5209], ["Ni", "4c", 0.4627, 0.25, 0.7455], ["Ga", "4c", 0.0709, 0.25, 0.4915], ["Ga", "4c", 0.3065, 0.25, 0.2211], ["Ga", "4c", 0.316, 0.25, 0.8072], ["Ga", "4c", 0.4668, 0.25, 0.3508]]}}, "values": {"formation_energy_eV_per_atom": -0.505, "energy_above_hull_meV_per_atom": 34, "cohesive_energy_eV_per_atom": 4.27, "band_gap_eV": 0.0, "states_at_fermi_level_per_eV_per_atom": 0.4, "unenhanced_sommerfeld_coefficient_mJ_per_K2_per_mol_of_atoms": 0.95, "density_g_per_cm3": 7.89, "volume_Å3_per_atom": 14.66, "magnetic_order": "none", "dimensions_of_bonding": 3, "is_polar": false, "nearest_neighbours_Å": {"Ni–Ga": 2.39, "Zr–Ga": 2.81}, "neighbours": {"Zr": "11 Ga at 2.81 to 3.45 Å and 6 Ni at 3.02 to 3.28 Å", "Ni1": "7 Ga (4 at 2.39, 1 at 2.44 and 2 at 2.46 Å) and 3 Zr (2 at 3.09 and 1 at 3.25 Å)", "Ni2": "7 Ga at 2.39 to 2.58 Å and 3 Zr (2 at 3.02 and 1 at 3.28 Å)", "Ga1": "4 Ni (1 at 2.39, 1 at 2.41 and 2 at 2.58 Å), 9 Ga at 2.71 to 3.22 Å and 2 Zr at 3.23 and 3.45 Å", "Ga2": "3 Ni at 2.39 Å, 4 Ga (1 at 2.58, 1 at 2.74 and 2 at 2.88 Å) and 3 Zr (2 at 2.81 and 1 at 3.02 Å)", "Ga3": "4 Ni (2 at 2.44 and 2 at 2.46 Å), 5 Ga (1 at 2.58, 2 at 2.88 and 2 at 2.95 Å) and 3 Zr (2 at 2.87 and 1 at 3.11 Å)", "Ga4": "3 Ni (2 at 2.39 and 1 at 2.45 Å), 6 Ga at 2.71 to 3.10 Å and 3 Zr (2 at 2.83 and 1 at 2.97 Å)"}, "shortest_distances_of_other_pairs_Å": {"Ni–Ni": 3.85}, "lowest_mixture_of_other_formulas": [{"formula": "Ni2Ga3", "space_group": "P-3m1", "share_of_atoms": 0.476, "formation_energy_eV_per_atom": -0.426, "structure_is_from": "the Materials Project"}, {"formula": "ZrNiGa2", "space_group": "Cmcm", "share_of_atoms": 0.381, "formation_energy_eV_per_atom": -0.641, "structure_is_from": "Alexandria"}, {"formula": "ZrGa2", "space_group": "Imma", "share_of_atoms": 0.143, "formation_energy_eV_per_atom": -0.642, "structure_is_from": "our own calculations"}], "energy_above_that_mixture_meV_per_atom": 34}, "notes_on_the_results": {"notes": ["The ZrGa₂ in the mixture lies 26 meV per atom below a measured form, which is in space group Cmmm (COD 1522709).", "No lower state came from starting with parallel or opposed spins."]}, "run_times": {"relaxation_and_ground_state": ["The learned potential PET-OMat, first guess at the structure, which DFT may not use (28 atoms): 15 s on 4 vCPUs (AMD EPYC).", "r²SCAN single point (28 atoms, 24 k-points, spin-polarised): 76 s on 4 vCPUs (Intel Xeon).", "r²SCAN single point, 11 runs: from 17 s (28 atoms, 100 k-points, light settings) to 3.3 min (56 atoms, 48 k-points, spin-polarised, light settings) on 16 vCPUs, summing to 10 min.", "r²SCAN relaxation (28 atoms, 100 k-points, 5 steps): 47 s on 16 vCPUs (Intel Xeon).", "r²SCAN single point with band energies (28 atoms, 120 k-points, bands at 134 k-points): 63 s on 16 vCPUs (Intel Xeon).", "Together these used 3.3 vCPU-hours."]}}